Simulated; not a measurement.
{"formula": "V5Mo2Cr2", "space_group": "P-1", "property": "magnetic ground state among collinear orders", "method": {"name": "r²SCAN", "program": "dft", "known_error": "On metals of V to Ni other than oxides and halides in our tests, it told rightly whether a magnet has a net moment or is an antiferromagnet in 82 of 96, made strong magnets' net moments 14% too large on average, and gave moments to 13 of 22 that have no magnetic order. Its competing phases and elements may have used any of our builds. Put on one zero, their energies agreed within 0.13 meV per atom in nine of ten, but about one magnetic run in fifty ended in another state."}, "notes": ["The moments are spins alone, and a site's is that within a sphere whose radius is about 0.4 of its atom's shortest bond.", "A label such as V1 counts that element's sites, in the structure's order.", "r²SCAN puts the magnetic metals Cr, Fe and Co too low in energy beside many of their compounds, so one that has been made can seem unstable, most of all where that element is among its competing phases.", "Plain r²SCAN's moments in the antiferromagnetic metals that we tested were about right where the measured ones are large, but 1 to 2 μB too high where those are about 2 μB or less. Plain r²SCAN also gives moments, small or large, to many metals that have no magnetic order."], "caution": "Some of these results are doubtful; see the notes after them.", "values": {"magnetic_order": "antiferromagnetic", "kind_of_order_is_decided_in_this_method": true, "net_moment_μB_per_formula_unit": 0.0, "site_moments_μB": {"V1": [0.47, -0.47], "V2": [0.43, -0.43], "V3": [0.22, -0.22], "Mo": [0.17, -0.17], "Cr": [1.52, -1.52]}, "list_of_orders": [{"order": "the ground state's order (spins opposed in all of the Cr–Cr pairs at 2.47 Å)", "energy_meV_per_magnetic_atom": -41}, {"order": "no moments", "energy_meV_per_magnetic_atom": 0}]}, "structure": {"cell": {"a": 2.624, "b": 6.504, "c": 7.274, "alpha": 99.83, "beta": 89.71, "gamma": 96.98}, "sites": [["V", "1a", 0, 0, 0], ["V", "2i", 0.1026, 0.3311, 0.5514], ["V", "2i", 0.4458, 0.3285, 0.2267], ["Mo", "2i", 0.2215, 0.6726, 0.1159], ["Cr", "2i", 0.3367, 0.9955, 0.6592]], "relaxed_in": "r²SCAN", "starting_structure": "a calculated one from the Alexandria database"}, "ground_state": {"method": "r²SCAN", "program": "dft", "energy_above_hull_meV_per_atom": 75}, "notes_on_the_results": {"notes": ["By their coarse meshes of k-points, the list's energies can be several meV off.", "Spins are opposed in all of the Cr–Cr pairs at 2.47 Å and in all at 2.62 Å. The spins form alternating (−1 1 2) layers, 2.0 Å apart. Only some starts reach its moments, and DFT often gives such a metal moments that the real one lacks, so this one's may not be real.", "This is the lowest state found from 28 collinear starts. The list's distances and energies, per Cr, are from rougher runs with fewer k-points, on one structure close to the final one. With the two compared states relaxed and with the full k-points, this state lies 4.8 meV per Cr below the state without moments."]}}